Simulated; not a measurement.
{"formula": "Na3MoF6", "space_group": "P2_1/c", "property": "refractive index and optical absorption", "method": {"name": "r²SCAN+U by independent particles, moved to HSE06's gap, without excitons, local fields, phonons or spin–orbit coupling", "program": "dft", "known_error": "We have no test on magnets, and in our tests on 54 other crystals with direct gaps over 1.2 eV, it missed the refractive index measured below the gap by 3% on average."}, "notes": ["In a magnet one shift for all transitions is crude, and those within an ion's own shell, which colour many such crystals, are missing.", "The onsets share the error of HSE06's gap. In our one test on a magnet of a 4d or 5d metal HSE06's gap was about 2 eV wider than the measured one, and in 44 magnetic insulators of 3d metals it missed by 0.7 eV on average.", "The remaining notes are on the crystal's structure and ground state.", "The gap in r²SCAN+U may be too narrow, but a U on Mo or W can also open a gap in a crystal that is really a metal.", "r²SCAN+U can choose the wrong magnetic order, or give one to a crystal that really has none."], "caution": "The crystal's structure or ground state is in some doubt; see the notes after the results.", "structure": {"cell": {"a": 5.575, "b": 5.822, "c": 9.706, "beta": 123.6}, "sites": [["Na", "2a", 0, 0, 0], ["Na", "4e", 0.2198, 0.061, 0.7396], ["Mo", "2d", 0.5, 0, 0.5], ["F", "4e", 0.1386, 0.1807, 0.4422], ["F", "4e", 0.2421, 0.7101, 0.4181], ["F", "4e", 0.3978, 0.0721, 0.2645]], "relaxed_in": "r²SCAN+U (U = 2.7 eV on Mo)", "starting_structure": "a calculated one from the Alexandria database"}, "values": {"refractive_index_at_long_wavelengths": 1.47, "electronic_permittivity": 2.15, "refractive_index_at_589_nm": 1.48, "birefringence_at_long_wavelengths": 0.006, "birefringence_at_589_nm": 0.007, "abbe_number": 65, "onset_of_direct_absorption_at_1_per_μm_eV": 7.84, "onset_above_band_gap_eV": 3.39, "onset_of_direct_absorption_at_10_per_μm_eV": 8.36, "direct_absorption_at_589_nm_per_μm": 0, "efficiency_of_an_ideal_solar_cell_0.5_μm_thick_by_direct_absorption_percent": 0.0}, "ground_state": {"method": "r²SCAN+U", "program": "dft", "energy_above_hull_meV_per_atom": 0, "magnetic_order": "ferromagnetic", "kind_of_order_is_decided_in_this_method": false}, "notes_on_the_results": {"notes": ["Every transition is moved up by 0.06 eV, which makes the least direct gap 4.47 eV, as in HSE06. That is also its band gap, to within 0.02 eV.", "The transition across r²SCAN+U's least direct gap, at Γ, is forbidden or nearly so: its Kane energy 2|p|²/m is under 0.01 eV. No transition at that point up to 3.0 eV higher has a mean Kane energy of 1 eV.", "Direct absorption that is under 1 per μm, but can still matter in a thick piece, begins at the least direct gap of 4.47 eV.", "Some polarisation reaches 1 per μm at 7.77 eV, and at 7.92 eV all of them do, a spread of 0.14 eV. The first polarisation lies nearly perpendicular to the ab plane and the last at 7° from a, 90° apart.", "Up to 11 eV, the mean ε₂, smoothed by 0.1 eV, has peaks of 2.9 at 9.0 eV and 2.9 at 10.1 eV.", "The remaining notes are on the crystal's structure and ground state.", "Learned potentials relaxed some other structures of this formula and put them higher, and DFT didn't calculate them, so one may still be lower.", "The magnetic order is undecided, since the lowest states are too close to rank with confidence.", "The gap depends on the order: in r²SCAN+U and on the same k-points, another state, with opposed spins and no net moment, has a gap that is 0.15 eV wider."]}, "run_times": {"this_property": ["HSE06 single point with band energies (20 atoms, 24 k-points, bands at 5 k-points, spin-polarised): 31 s on 16 vCPUs (AMD EPYC).", "PBEsol+U single point (20 atoms, 12 k-points, spin-polarised): 13 s on 4 vCPUs (Intel Xeon).", "HSE06 single point (20 atoms, 24 k-points, spin-polarised): 20 s on 16 vCPUs (AMD EPYC).", "r²SCAN+U single point with independent-particle optics (20 atoms, 160 k-points, 80-point k-mesh for the optics, 154 bands, k·p interpolation between the k-points, spin-polarised): 2.0 min on 16 vCPUs (Intel Xeon).", "r²SCAN+U single point with independent-particle optics (20 atoms, 160 k-points, 1 k-point for the optics, 44 empty bands, spin-polarised): 35 s on 16 vCPUs (AMD EPYC).", "Together these used 56 vCPU-minutes."]}}